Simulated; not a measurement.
{"formula": "Mg2ZnMoN4", "space_group": "I-42m", "property": "surface energy and band edges", "of": {"face": "(1 1 0)", "termination": "half a plane of Mg, with N at 0.12 Å beneath it as cut"}, "method": {"name": "r²SCAN on a slab, with HSE06 for the band edges that are marked so", "program": "dft", "known_error": "In our tests on ten faces, ionisation energies were on average 0.4 eV off in HSE06 and 0.8 in r²SCAN, and up to 1.1 and 1.7 too low (MgO), and seven faces' affinities 0.3 and 0.4 eV off on average, and up to 0.9 and 1.2; the surface energy is untested."}, "notes": ["The band edges are the crystal's own, and leave out the face's states in the gap.", "The cut leaves half of one plane on each side, and a face that ends in a whole plane can have very different values.", "The cut breaks 13.1 Mg–N (2.07 Å) and 6.5 Zn–N (2.06 Å) bonds per nm², for the two new faces together.", "The slab is bare and stoichiometric. A learned potential (PET-OMat) chose its cut and starting positions, from which r²SCAN relaxed it, with its middle held. A reconstruction may have been missed.", "The remaining notes are on the crystal's structure and ground state.", "The gap in r²SCAN is typically 20 to 30% too narrow, by our tests."], "caution": "Some of these results are doubtful; see the notes after them.", "values": {"surface_energy_J_per_m2": 1.51, "ionisation_energy_eV": 5.67, "electron_affinity_eV": 3.7, "ionisation_energy_hse06_eV": 6.18, "electron_affinity_hse06_eV": 3.43, "gap_at_face_eV": 1.77, "filled_surface_states_above_valence_top_eV": 0.19, "tensile_surface_stress_averaged_over_directions_N_per_m": 0.5, "outer_atoms_move_out_from_slab_middle_A": {"Mg": -0.51}}, "structure": {"cell": {"a": 4.641, "c": 9.326}, "sites": [["Mg", "4d", 0, 0.5, 0.25], ["Zn", "2a", 0, 0, 0], ["Mo", "2b", 0, 0, 0.5], ["N", "8i", 0.2316, 0.2316, 0.3846]], "relaxed_in": "r²SCAN", "starting_structure": "a calculated one from the Alexandria database", "slab": {"atoms": 48, "thickness_A": 19.7, "surface_cell": {"a": 5.7, "b": 5.7, "gamma": 109.7}}}, "ground_state": {"method": "r²SCAN", "program": "dft", "energy_above_hull_meV_per_atom": 34, "magnetic_order": "none"}, "notes_on_the_results": {"notes": ["Relaxing forms new Mg–N bonds of 2.07 Å in place of severed ones.", "It moves Mg atoms by up to 1.7 Å, so the values are of a face that has rearranged, and may no longer end as it was cut."]}, "run_times": {"this_property": ["The learned potential PET-OMat, first guess at the structure, which DFT may not use (8 atoms): 11 s on 4 vCPUs (Intel Xeon).", "The learned potential PET-OMat, screening and relaxations of candidate slabs, 3 runs (at most 128 atoms): from 59 s (1 face) to 6.2 min (13 faces) on 16 vCPUs, summing to 8.7 min.", "r²SCAN single point, 8 runs (cell with vacuum): from 13 s (48 atoms, 6 k-points) to 2.3 min (80 atoms, 12 k-points) on 16 vCPUs (Intel Xeon), summing to 6.1 min.", "r²SCAN single point, 6 runs: from 13 s (8 atoms, 128 k-points) to 78 s (32 atoms, 16 k-points, cell with vacuum) on 4 vCPUs (Intel Xeon), summing to 3.3 min.", "r²SCAN relaxation in a fixed cell, 6 runs (cell with vacuum): from 14 s (32 atoms, 9 k-points, 5 steps) to 53 s (48 atoms, 9 k-points, 6 steps) on 16 vCPUs (Intel Xeon), summing to 2.8 min.", "r²SCAN single point with band energies, 3 runs (cell with vacuum): from 80 s (48 atoms, 16 k-points, bands at 38 k-points) to 2.6 min (80 atoms, 12 k-points, bands at 29 k-points) on 16 vCPUs (Intel Xeon), summing to 5.4 min.", "r²SCAN single point with band energies, 2 runs (8 atoms, bands at 1 k-point): 6 s (75 k-points) and 7 s (5×5×5 k-mesh) on 4 vCPUs (Intel Xeon).", "HSE06 single point with band energies (8 atoms, 5×5×5 k-mesh, bands at 3 k-points): 17 s on 16 vCPUs (Intel Xeon).", "HSE06 single point, 3 runs (cell with vacuum): from 60 s (48 atoms, 6 k-points) to 95 s (32 atoms, 9 k-points) on 16 vCPUs (Intel Xeon), summing to 3.7 min.", "Together these used 7.4 vCPU-hours.", "These runs were for 3 cuts of its faces together."]}}